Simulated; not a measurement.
{"formula": "SrPb2Br6", "space_group": "R-3m", "property": "Bader charges", "method": {"name": "r²SCAN+rVV10, with Bader's analysis of the density", "program": "our DFT code", "known_error": "In our tests on over 100 crystals, our DFT code's and VASP's mean charges of an element differed by 0.01 e in the median, and by about 0.3 e at most, in perchlorates, where our DFT code's match a calculation with all the electrons."}, "notes": ["Sites are numbered by element in the order of the structure's list, and are given only where an element's atoms differ by 0.05 e or more.", "A Bader charge is not an oxidation state: in a salt it's usually smaller, and in an alloy it also counts how the atoms share the space.", "Our own script averages the atoms' charges, and gives any maximum of the density on a bond between two like atoms of a non-metal or metalloid to those atoms.", "The values leave out spin–orbit coupling.", "The remaining notes are on the crystal's structure and ground state.", "Without spin–orbit coupling, the gap in r²SCAN+rVV10 of a halide of Tl or Pb is typically about 10% too narrow.", "With spin–orbit coupling a gap in r²SCAN+rVV10 is usually too narrow, so it needn't be nearer the real one than the gap without."], "structure": {"cell": {"a": 4.469, "c": 55.456}, "sites": [["Sr", "3a", 0, 0, 0], ["Pb", "6c", 0, 0, 0.4444], ["Br", "6c", 0, 0, 0.0818], ["Br", "6c", 0, 0, 0.1929], ["Br", "6c", 0, 0, 0.3045]], "relaxed_in": "r²SCAN+rVV10", "starting_structure": "a calculated one, made by putting other elements into a structure from the Materials Project or the Crystallography Open Database and relaxing it with the learned potential PET-OMat"}, "values": {"mean_charges_e": {"Sr": 1.58, "Pb": 1.2, "Br": -0.66}, "charges_of_unlike_sites_e": {"Br1": -0.6, "Br2": -0.6, "Br3": -0.79}, "mean_basin_volumes_Å3": {"Sr": 19.3, "Pb": 25.8, "Br": 40.8}}, "ground_state": {"method": "r²SCAN+rVV10", "program": "our DFT code", "energy_above_hull_meV_per_atom": 49, "magnetic_order": "none"}, "notes_on_the_results": {"notes": ["The remaining notes are on the crystal's structure and ground state.", "Another structure of this formula, one from Alexandria in space group C2/m, lies 20 meV per atom below the crystal."]}, "run_times": {"this_property": ["Our DFT code, r²SCAN+rVV10 single point with Bader charges (9 atoms, 169 k-points): 31 s on 4 vCPUs (Intel Xeon)."]}}